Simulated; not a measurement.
{"formula": "Fe4Rh5", "space_group": "I4/mmm", "property": "Bader charges", "method": {"name": "r²SCAN, with Bader's analysis of the density", "program": "our DFT code", "known_error": "In our tests on over 100 crystals, our DFT code's and VASP's mean charges of an element differed by 0.01 e in the median, and by about 0.3 e at most, in perchlorates, where our DFT code's match a calculation with all the electrons."}, "notes": ["Sites are numbered by element in the order of the structure's list, and are given only where an element's atoms differ by 0.05 e or more.", "A Bader charge is not an oxidation state: in a salt it's usually smaller, and in an alloy it also counts how the atoms share the space.", "Our own script averages the atoms' charges, and gives any maximum of the density on a bond between two like atoms of a non-metal or metalloid to those atoms.", "Electrons between the atoms, as in an electride, count as an atom's unless the density has a maximum there.", "The remaining notes are on the crystal's structure and ground state.", "r²SCAN puts the magnetic metals Cr, Fe and Co too low in energy beside many of their compounds, so one that has been made can seem unstable, most of all where that element is among its competing phases.", "r²SCAN can give a metal moments that are too large, or that the real one lacks, and can choose the wrong order."], "caution": "The crystal's structure or ground state is in some doubt; see the notes after the results.", "structure": {"cell": {"a": 7.944, "c": 3.811}, "sites": [["Fe", "8i", 0.3288, 0, 0], ["Rh", "2a", 0, 0, 0], ["Rh", "8h", 0.3319, 0.3319, 0]], "relaxed_in": "r²SCAN", "starting_structure": "a calculated one from the Alexandria database"}, "values": {"mean_charges_e": {"Fe": 0.5, "Rh": -0.4}, "charges_of_unlike_sites_e": {"Rh1": -0.32, "Rh2": -0.42}, "mean_basin_volumes_Å3": {"Fe": 11.2, "Rh": 15.1}}, "ground_state": {"method": "r²SCAN", "program": "our DFT code", "energy_above_hull_meV_per_atom": 142, "magnetic_order": "ferromagnetic", "kind_of_order_is_decided_in_this_method": false}, "notes_on_the_results": {"notes": ["The remaining notes are on the crystal's structure and ground state.", "The magnetic order is undecided, since the lowest states are too close to rank with confidence."]}, "run_times": {"this_property": ["Our DFT code, r²SCAN single point with Bader charges (9 atoms, 1,296 k-points, spin-polarised): 37 s on 16 vCPUs (AMD EPYC)."]}}